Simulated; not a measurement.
{"formula": "C16H11BrO", "space_group": "Pc", "property": "band gap", "method": {"name": "HSE06, without phonons or spin–orbit coupling, but for the values that name the coupling", "program": "dft", "known_error": ""}, "notes": ["Coordinates of k are in the reciprocal axes of the conventional cell."], "structure": {"cell": {"a": 6.02, "b": 4.716, "c": 21.235, "beta": 100.77}, "sites": [["C", "2a", 0, -0.0003, 0], ["C", "2a", 0.0147, 0.2894, 0.9088], ["C", "2a", 0.0956, 0.406, 0.853], ["C", "2a", 0.1118, 0.0789, 0.9513], ["C", "2a", 0.4834, 0.2798, 0.7125], ["C", "2a", 0.5538, 0.3796, 0.6581], ["C", "2a", 0.6158, 0.0837, 0.7511], ["C", "2a", 0.6996, 0.3401, 0.9632], ["C", "2a", 0.741, 0.3652, 0.3622], ["C", "2a", 0.7579, 0.2955, 0.6424], ["C", "2a", 0.7957, 0.1304, 0.0058], ["C", "2a", 0.8192, 0.0156, 0.2358], ["C", "2a", 0.8107, 0.4193, 0.9142], ["C", "2a", 0.8877, 0.0973, 0.6812], ["C", "2a", 0.9294, 0.3747, 0.3247], ["C", "2a", 0.9611, 0.2276, 0.2726], ["H", "2a", 0.0452, 0.0246, 0.6687], ["H", "2a", 0.0695, 0.166, 0.5334], ["H", "2a", 0.1158, 0.2782, 0.2553], ["H", "2a", 0.2695, -0.02, 0.9454], ["H", "2a", 0.3277, 0.352, 0.7256], ["H", "2a", 0.5569, 0.0116, 0.7934], ["H", "2a", 0.5404, 0.4375, 0.9682], ["H", "2a", 0.5771, 0.4228, 0.3332], ["H", "2a", 0.7199, 0.1557, 0.3825], ["H", "2a", 0.7102, 0.0669, 0.0441], ["H", "2a", 0.8127, 0.3815, 0.6006], ["O", "2a", 0.2655, 0.3314, 0.8332], ["Br", "2a", 0.3598, 0.373, 0.1023]], "relaxed_in": "r²SCAN+rVV10", "starting_structure": "a measured one from the Crystallography Open Database"}, "values": {"band_gap_eV": 2.79, "gap_type": "indirect", "valence_top_at": "zone-boundary point k = (0, 0.5, 0)", "conduction_bottom_at": "zone-boundary point k = (0.5, 0, 0)", "least_direct_gap_eV": 3.04, "least_direct_gap_at": "zone-boundary point k = (0, 0.5, 0)", "band_gap_with_spin_orbit_eV": 2.79}, "ground_state": {"method": "r²SCAN+rVV10", "program": "dft", "energy_above_hull_meV_per_atom": 199, "band_gap_eV": 2.15, "magnetic_order": "none"}, "notes_on_the_results": {"notes": ["Spin–orbit coupling doesn't change the gap in r²SCAN on this structure, and so is taken not to change HSE06's."]}, "run_times": {"this_property": ["HSE06 single point with band energies (58 atoms, 18 k-points, bands at 6 k-points): 74 s on 32 vCPUs (Intel Xeon).", "r²SCAN single point, 2 runs (58 atoms): 10 s (16 k-points) and 17 s (72 k-points) on 16 vCPUs (AMD EPYC).", "r²SCAN single point with band energies, 3 runs (58 atoms, 16 k-points): from 8 s (bands at 9 k-points) to 24 s (bands at 55 k-points) on 16 vCPUs, summing to 51 s.", "r²SCAN+SOC single point with band energies (58 atoms, 16 k-points, with a search for the band edges over many further k-points): 96 s on 16 vCPUs (AMD EPYC).", "Together these used 86 vCPU-minutes.", "Of these, the runs added for a study of the band edges with spin–orbit coupling (methods run: r²SCAN, r²SCAN+SOC) used 46 vCPU-minutes.", "A calculation may also rest on runs that weren't added for it."]}}